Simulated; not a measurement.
{"formula": "Sr2MnPt3Ge4", "space_group": "P-4m2", "property": "Bader charges", "method": {"name": "r²SCAN, with Bader's analysis of the density", "program": "our DFT code", "known_error": "In our tests on over 100 crystals, our DFT code's and VASP's mean charges of an element differed by 0.01 e in the median, and by about 0.3 e at most, in perchlorates, where our DFT code's match a calculation with all the electrons."}, "notes": ["Sites are numbered by element in the order of the structure's list, and are given only where an element's atoms differ by 0.05 e or more.", "A Bader charge is not an oxidation state: in a salt it's usually smaller, and in an alloy it also counts how the atoms share the space.", "Our own script averages the atoms' charges, and gives any maximum of the density on a bond between two like atoms of a non-metal or metalloid to those atoms.", "Electrons between the atoms, as in an electride, count as an atom's unless the density has a maximum there.", "The values leave out spin–orbit coupling.", "The remaining notes are on the crystal's structure and ground state.", "r²SCAN can give a metal moments that are too large, or that the real one lacks, and can choose the wrong order."], "values": {"mean_charges_e": {"Sr": 1.42, "Mn": 0.62, "Pt": -1.18, "Ge": 0.03}, "charges_of_unlike_sites_e": {"Pt1": -1.12, "Pt2": -1.22, "Ge1": 0.35, "Ge2": 0.37, "Ge3": -0.31}, "mean_basin_volumes_Å3": {"Sr": 17.8, "Mn": 14.5, "Pt": 25.0, "Ge": 18.2}}, "structure": {"cell": {"a": 4.369, "c": 10.367}, "sites": [["Sr", "2g", 0, 0.5, 0.2535], ["Mn", "1a", 0, 0, 0], ["Pt", "1b", 0.5, 0.5, 0], ["Pt", "2g", 0, 0.5, 0.6211], ["Ge", "1c", 0.5, 0.5, 0.5], ["Ge", "1d", 0, 0, 0.5], ["Ge", "2g", 0, 0.5, 0.8687]], "relaxed_in": "r²SCAN", "starting_structure": "a calculated one from the Alexandria database"}, "ground_state": {"method": "r²SCAN", "program": "our DFT code", "energy_above_hull_meV_per_atom": 13, "magnetic_order": "ferromagnetic"}, "run_times": {"this_property": ["Our DFT code, r²SCAN single point with Bader charges (10 atoms, 512 k-points, spin-polarised): 46 s on 16 vCPUs (AMD EPYC)."]}}